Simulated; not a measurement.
{"formula": "LaBiS3", "space_group": "P2_1/m", "property": "electric field gradients and quadrupole couplings", "method": {"name": "r²SCAN+rVV10", "program": "dft", "known_error": "In our tests on 74 crystals, 83 quadrupole couplings of various elements lay typically 10% from the measured ones, and within 25% four times in five, though small ones can be far off."}, "notes": ["The gradients are for atoms at rest. Vzz is the tensor's principal value of largest size. A coupling is the size of eQVzz/h, for the isotope's tabulated quadrupole moment Q (Stone, IAEA, INDC(NDS)-0833, 2021, and for Bi arXiv:2503.19488). A site's number counts its element's sites in the structure's order. The gradients are calculated with harder PAW data than usual, which can change the gradients at elements other than Bi by about a tenth.", "Spin–orbit coupling is left out, which can move the gradients at and beside Bi. In our tests it moved some heavy elements' by next to nothing, and Bi's in Bi₂Se₃ by over half.", "The remaining notes are on the crystal's structure and ground state.", "Without spin–orbit coupling, the gap in r²SCAN+rVV10 of a compound of Pb, Bi or Po can be far wider than the real one, as it is in PbTe and Bi₂Te₃.", "With spin–orbit coupling a gap in r²SCAN+rVV10 is usually too narrow, so it needn't be nearer the real one than the gap without."], "caution": "The crystal's structure or ground state is in some doubt; see the notes after the results.", "values": {"sites": {"La1": {"Vzz_1e21_V_per_m2": 8.31, "asymmetry": 0.03, "isotope": "139La", "quadrupole_coupling_size_MHz": 41.4, "highest_NQR_line_MHz": 8.86}, "La2": {"Vzz_1e21_V_per_m2": 6.36, "asymmetry": 0.67, "isotope": "139La", "quadrupole_coupling_size_MHz": 31.7, "highest_NQR_line_MHz": 6.47}, "La3": {"Vzz_1e21_V_per_m2": 6.0, "asymmetry": 0.61, "isotope": "139La", "quadrupole_coupling_size_MHz": 29.9, "highest_NQR_line_MHz": 6.15}, "La4": {"Vzz_1e21_V_per_m2": 9.67, "asymmetry": 0.16, "isotope": "139La", "quadrupole_coupling_size_MHz": 48.2, "highest_NQR_line_MHz": 10.3}, "Bi1": {"Vzz_1e21_V_per_m2": -4.3, "asymmetry": 0.09, "Vzz_axis": "at 62° to its shortest bond (to S)", "isotope": "209Bi", "quadrupole_coupling_size_MHz": 43.8, "highest_NQR_line_MHz": 7.3}, "Bi2": {"Vzz_1e21_V_per_m2": -10.5, "asymmetry": 0.13, "Vzz_axis": "at 30° to its shortest bond (to S)", "isotope": "209Bi", "quadrupole_coupling_size_MHz": 107, "highest_NQR_line_MHz": 17.7}, "Bi3": {"Vzz_1e21_V_per_m2": -13.3, "asymmetry": 0.23, "Vzz_axis": "towards a neighbouring S", "isotope": "209Bi", "quadrupole_coupling_size_MHz": 136, "highest_NQR_line_MHz": 22.5}, "Bi4": {"Vzz_1e21_V_per_m2": 13.3, "asymmetry": 0.58, "Vzz_axis": "at 77° to its shortest bond (to S)", "isotope": "209Bi", "quadrupole_coupling_size_MHz": 136, "highest_NQR_line_MHz": 22.0}, "S1": {"Vzz_1e21_V_per_m2": -6.86, "asymmetry": 0.32, "isotope": "33S", "quadrupole_coupling_size_MHz": 11.5, "highest_NQR_line_MHz": 5.86}, "S2": {"Vzz_1e21_V_per_m2": 5.33, "asymmetry": 0.3, "isotope": "33S", "quadrupole_coupling_size_MHz": 8.95, "highest_NQR_line_MHz": 4.54}, "S3": {"Vzz_1e21_V_per_m2": -5.56, "asymmetry": 0.66, "isotope": "33S", "quadrupole_coupling_size_MHz": 9.33, "highest_NQR_line_MHz": 4.99}, "S4": {"Vzz_1e21_V_per_m2": -5.81, "asymmetry": 0.2, "isotope": "33S", "quadrupole_coupling_size_MHz": 9.75, "highest_NQR_line_MHz": 4.91}, "S5": {"Vzz_1e21_V_per_m2": -6.38, "asymmetry": 0.44, "isotope": "33S", "quadrupole_coupling_size_MHz": 10.7, "highest_NQR_line_MHz": 5.52}, "S6": {"Vzz_1e21_V_per_m2": -0.72, "asymmetry": 0.09, "isotope": "33S", "quadrupole_coupling_size_MHz": 1.21, "highest_NQR_line_MHz": 0.607}, "S7": {"Vzz_1e21_V_per_m2": 1.74, "asymmetry": 0.31, "isotope": "33S", "quadrupole_coupling_size_MHz": 2.92, "highest_NQR_line_MHz": 1.48}, "S8": {"Vzz_1e21_V_per_m2": -7.89, "asymmetry": 0.08, "isotope": "33S", "quadrupole_coupling_size_MHz": 13.2, "highest_NQR_line_MHz": 6.62}, "S9": {"Vzz_1e21_V_per_m2": 4.72, "asymmetry": 0.3, "isotope": "33S", "quadrupole_coupling_size_MHz": 7.93, "highest_NQR_line_MHz": 4.02}, "S10": {"Vzz_1e21_V_per_m2": 2.67, "asymmetry": 0.22, "isotope": "33S", "quadrupole_coupling_size_MHz": 4.48, "highest_NQR_line_MHz": 2.26}, "S11": {"Vzz_1e21_V_per_m2": 0.38, "asymmetry": 0.55, "isotope": "33S", "quadrupole_coupling_size_MHz": 0.646, "highest_NQR_line_MHz": 0.338}, "S12": {"Vzz_1e21_V_per_m2": -5.79, "asymmetry": 0.27, "isotope": "33S", "quadrupole_coupling_size_MHz": 9.71, "highest_NQR_line_MHz": 4.91}}}, "structure": {"cell": {"a": 11.277, "b": 4.037, "c": 22.268, "beta": 102.66}, "sites": [["La", "2e", 0.0904, 0.25, 0.3647], ["La", "2e", 0.1973, 0.25, 0.036], ["La", "2e", 0.3106, 0.25, 0.233], ["La", "2e", 0.6901, 0.25, 0.2635], ["Bi", "2e", 0.0288, 0.25, 0.851], ["Bi", "2e", 0.1738, 0.25, 0.5558], ["Bi", "2e", 0.4444, 0.25, 0.9163], ["Bi", "2e", 0.5339, 0.25, 0.5877], ["S", "2e", 0.0433, 0.25, 0.2305], ["S", "2e", 0.1225, 0.25, 0.6689], ["S", "2e", 0.2534, 0.25, 0.8184], ["S", "2e", 0.3611, 0.25, 0.4625], ["S", "2e", 0.4574, 0.25, 0.1361], ["S", "2e", 0.4967, 0.25, 0.7261], ["S", "2e", 0.6535, 0.25, 0.0096], ["S", "2e", 0.6645, 0.25, 0.3962], ["S", "2e", 0.7509, 0.25, 0.6753], ["S", "2e", 0.7911, 0.25, 0.8633], ["S", "2e", 0.9131, 0.25, 0.5414], ["S", "2e", 0.9481, 0.25, 0.0518]], "relaxed_in": "r²SCAN+rVV10", "starting_structure": "a guess, made by putting other elements into another crystal's structure, and relaxing or resizing it with learned potentials"}, "ground_state": {"method": "r²SCAN+rVV10", "program": "dft", "energy_above_hull_meV_per_atom": 0, "magnetic_order": "none"}, "notes_on_the_results": {"notes": ["By Löwdin's projections, Bi2's p orbital along the axis of Vzz holds 0.73 electrons, and the two across it 0.71 each on average; Bi3's p orbital along the axis of Vzz holds 0.74 electrons, and the two across it 0.71 each on average; Bi4's p orbital along the axis of Vzz holds 0.70 electrons, and the two across it 0.73 each on average. These counts move charge from anions to cations, so they compare only between sites with like neighbours, and to about 0.03 electron. In our tests an imbalance of under 0.2 electron followed the gradient poorly.", "The remaining notes are on the crystal's structure and ground state.", "Learned potentials relaxed some other structures of this formula and put them higher, and DFT didn't calculate them, so one may still be lower.", "The ground state's band edges weren't searched for again with spin–orbit coupling, so its gap with that may be too wide."]}, "run_times": {"this_property": ["r²SCAN+rVV10 single point with electric field gradients (40 atoms, 48 k-points, 800 eV cutoff): 2.6 min on 16 vCPUs (AMD EPYC).", "r²SCAN+rVV10 single point (40 atoms, 48 k-points): 73 s on 16 vCPUs (Intel Xeon).", "Together these used 61 vCPU-minutes."]}}